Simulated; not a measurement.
{"formula": "WO3", "space_group": "Pnma", "property": "elastic stiffness", "method": {"name": "r²SCAN, from the stresses under small strains with the atoms relaxed, at 0 K", "program": "dft", "known_error": "In our tests of r²SCAN on semiconductors and insulators without moments, the bulk modulus was typically 6% from the measured one (167 crystals), and the shear modulus 4%, mostly too high (57)."}, "notes": ["The values leave out spin–orbit coupling.", "The remaining notes are on the crystal's structure and ground state.", "The gap in r²SCAN is typically 20 to 30% too narrow, by our tests.", "With spin–orbit coupling a gap in r²SCAN is usually too narrow, so it needn't be nearer the real one than the gap without."], "caution": "Some of these results are doubtful; see the notes after them.", "values": {"bulk_modulus_GPa": null, "shear_modulus_GPa": null, "young_modulus_GPa": null, "poisson_ratio": null, "elastically_stable": null, "elastic_constants_GPa": null, "density_g_per_cm3": 7.38}, "measured": ["Measured on WO3 (P21/c): density 7.16 g/cm³ (specific gravity)."], "structure": {"cell": {"a": 5.334, "b": 7.464, "c": 5.241}, "sites": [["W", "4a", 0, 0, 0], ["O", "4c", 0.0076, 0.25, 0.0678], ["O", "8d", 0.2207, 0.0341, 0.7195]], "relaxed_in": "r²SCAN", "starting_structure": "a calculated one from the Materials Project"}, "ground_state": {"method": "r²SCAN", "program": "dft", "energy_above_hull_meV_per_atom": 40, "magnetic_order": "none"}, "notes_on_the_results": {"notes": ["A strain of about 1% moves atoms by up to 0.16 Å, too far for the stresses to be taken as linear in it, so there are no reliable elastic constants. The crystal is very soft along that motion, or unstable. Atoms of the site O1, counting that element's sites in the structure's order, move furthest, one of them roughly along [10−1], under the strain ε₂ = +1%, ε₅ = −1.5% (x along a and y in the plane of a and b).", "A linear fit to the stresses all the same gives, in GPa, C₁₁ = 154, C₁₂ = 29.7, C₁₃ = 2.2, C₂₂ = 265, C₂₃ = −69.8, C₃₃ = 129, C₄₄ = 73.4, C₅₅ = 114, C₆₆ = 64.3 (atoms relaxed under strains of about 1%, x along a and y in the plane of a and b). Hill's mean of those gives a bulk modulus of 48.7 GPa and a shear modulus of 83.9 GPa. These numbers may be far off, and don't count as results.", "The remaining notes are on the crystal's structure and ground state.", "The crystal lies 40 meV per atom above another structure of this formula, a measured one (COD 2106293) in space group P-1."]}, "run_times": {"this_property": ["r²SCAN relaxation in a fixed cell for the elastic constants, 6 runs (16 atoms, 96 k-points): from 11 s (4 steps) to 23 s (5 steps) on 16 vCPUs (AMD EPYC), summing to 89 s."]}}